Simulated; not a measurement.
{"formula": "AlN", "space_group": "P6_3mc", "property": "point defect", "of": {"defect": "P on N's site", "site": ["N", "2a", 0, 0, 0.3105]}, "method": {"name": "HSE06 supercell at one k-point, with the atoms held where r²SCAN left them after a search in PBEsol, and corrected for its size", "program": "VASP 6.6.1, with our DFT code for the band gap and the permittivities, and pydefect 0.10.1 for the correction", "known_error": "This sort of defect wasn't checked systematically, but donors' levels deeper than 0.1 eV were 0.3 eV from measured ones on average, and anion vacancies' 0.5 eV."}, "notes": ["VASP then ran HSE06 on six of the defect's structures and on the perfect cell, with the atoms held. Those are the states that were stable in r²SCAN or might become so, and the hybrid hasn't tested any other charge. The valence-band top is the perfect cell's highest level, moved by r²SCAN's step from its k-point to the true top, and the gap of 5.3 eV is HSE06's by our DFT code.", "An electron that might trap itself beside it wasn't sought. Only the nearest neighbours are listed, so longer bonds may be left out.", "The remaining notes are on the crystal's structure and ground state.", "A crystal with this formula and space group has been made, but this one began from another, predicted structure, and needn't have the same arrangement of atoms.", "The gap in r²SCAN is typically 20 to 30% too narrow, by our tests."], "caution": "Some of these results are doubtful; see the notes after them.", "structure": {"cell": {"a": 3.097, "c": 10.034}, "sites": [["Al", "2a", 0, 0, 0], ["Al", "2b", "1/3", "2/3", 0.2489], ["N", "2a", 0, 0, 0.3105], ["N", "2b", "1/3", "2/3", 0.0605]], "relaxed_in": "r²SCAN", "starting_structure": "a calculated one from the Open Quantum Materials Database"}, "values": {"host_band_gap_eV": 5.31, "stable_charges": [3, 1, 0], "further_charges_may_be_stable": true, "transition_levels": [{"charges": "+3/+1", "above_valence_band_eV": 0.28, "below_conduction_band_eV": 5.03}, {"charges": "+1/0", "above_valence_band_eV": 0.95, "below_conduction_band_eV": 4.36}]}, "ground_state": {"method": "r²SCAN", "program": "our DFT code", "energy_above_hull_meV_per_atom": 13, "magnetic_order": "none"}, "notes_on_the_results": {"notes": ["Charges from +4 to −2 were calculated, in a supercell of 96 atoms whose images lie 10.0 Å apart. There, at one mean-value k-point, away from Γ, VASP relaxed 27 defect structures with PBEsol, and then, with r²SCAN, the best at each charge that the defect held. A relaxation stops, often at its first step in the second functional, once it is predicted to gain under 4 meV more in the first or 8 meV in the second, and that gain is counted. One that runs out of steps may have up to 50 meV left. The size correction (after Kumagai and Oba) uses a static permittivity of 7.9 to 8.5 by axis. Of two sites it is on the one that is lowest at a charge of 0, by 0.14 eV in PBEsol. Its other charges were started only there, and on another site its levels may differ.", "As the Fermi level rises through the gap, the defect's charge goes from +3 to +1, then 0. (+3/+1) lies 0.28 eV above the valence-band top and 5.03 eV below the conduction-band bottom. It takes more than one electron at once, but there the charge +2 lies 0.05 eV higher, so near that a negative U isn't shown. (+1/0) lies 0.95 eV above the valence-band top and 4.36 eV below the conduction-band bottom. No negative state was found to be stable in the gap (though the crossing (0/−1) lies only 0.30 eV inside the conduction band).", "Counting from the valence-band top, the study from r²SCAN's energies, in the same gap, has (+3/+2) at 0.13 eV; (+2/+1) at 0.51 eV; (+1/0) at 1.18 eV.", "At a charge of 0, it has 4 Al at 2.19 Å, where N had 4 Al at 1.89 Å. At a charge of +1, with one unpaired electron and 44% of the atoms' spin on one P, it has 4 Al at 2.20 to 2.34 Å, where N had 4 Al at 1.89 Å. At a charge of +3, with one unpaired electron and 50% of the atoms' spin on one P, it has 1 N at 1.87 Å and 1 Al at 2.28 Å, where N had 4 Al at 1.89 Å (of which 3 Al are now 2.30 to 2.85 Å away), and lies 0.8 Å off the site, and one Al atom has moved 0.9 Å away from the defect's site.", "That near the valence-band top, and at so high a charge, (+3/+1) may not lie in the gap at all, given the error of the correction for the cell's size.", "HSE06 often makes so wide a gap too narrow, by a few tenths of an eV or, in the widest, by over 2 eV, so levels may lie further from one edge or both than is given, and one just inside the true gap may be missed.", "The remaining notes are on the crystal's structure and ground state.", "The crystal lies 13 meV per atom above another structure of this formula, a measured one (COD 9008860) in space group P6_3mc too but with its atoms arranged differently."]}, "run_times": {"this_property": ["Our DFT code, r²SCAN single point (8 atoms, 192 k-points): 7 s on 4 vCPUs (AMD EPYC).", "Our DFT code, HSE06 single point (8 atoms, 72 k-points): 8 s on 16 vCPUs (AMD EPYC).", "Our DFT code, r²SCAN single point with band energies (8 atoms, 300 k-points, bands at 4 k-points): 7 s on 4 vCPUs (AMD EPYC).", "Our DFT code, r²SCAN DFPT Γ-point phonons, permittivity and Born charges with their ground state (8 atoms, 192 k-points, further k-points of its own for the field's response): 11 s on 16 vCPUs (AMD EPYC).", "pydefect, finite-size charge corrections, 35 runs: 2 to 3 s each on 4 vCPUs (AMD EPYC), summing to 83 s.", "Its runs, timed or not, include those on the perfect crystal, and the semilocal search for the defect's structures."]}}